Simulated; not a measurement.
{"material": "VPd₃ on Ge(110)", "family": "metallic compounds on silicon and germanium", "design": {"semiconductor": "Ge", "face": "(110)", "contact": "VPd3"}, "name": "VPd₃ on Ge(110)", "semiconductor": "Ge", "semiconductor_face": "(110)", "contact": "VPd3", "contact_structure": "relaxed from COD 2311010", "contact_space_group": "I4/mmm", "spin": "none, so any magnetic order is left out", "terminating_element": null, "segregated_element": null, "method": "Periodic cells of alternating semiconductor and contact, each with two interfaces and its own orientation of the contact, which takes the strain. The learned potential PET-MAD chose each cell's endings and arrangement. Our DFT code then relaxed all but the semiconductor's middle in r²SCAN (PAW, 480 eV). A barrier joins r²SCAN's Fermi level to the bulk's HSE06 band edges through the electrostatic potential in that middle, with spin–orbit coupling in the valence edge. It and the interface energy are means of the cell's two interfaces. The interface energy is against the bulk semiconductor and the strained contact, whose strain energy is the learned potential's, at the chemical potentials given, which are in the middle of any range that is left free, and against the pure element for any added atoms. That with no reservoir has each cell at the potentials that favour it least, of those that the two crystals allow. A relaxation has settled once its forces are under 0.12 eV/Å and the next step promises under 0.03 eV, or once they are under 0.35 eV/Å and two steps have gained under 0.03 eV.", "check_against_measurements": {"summary": "This method failed its comparison with measurements on such contacts. Against published barriers of 12 compound contacts on Si and Ge, half of them sputtered nitrides and most with one reading, it was 0.30 eV off (root mean square). The difference between two contacts was 0.36 eV off, which is worse than the 0.26 eV of predicting none, and had the right sign in only 7 of 18 pairs that differ by 0.2 eV or more. Three of the nitrides, including the worst miss, had an amorphous layer at the interface, which the calculation lacks, but it fails without them too. SiGe and interface energies are unchecked. So these values are this method's, and aren't known to be a real contact's.", "properties": {}}, "known_limit": "In the comparison with measurements, six of the seven contacts on Ge whose electron barriers were calculated under 0.35 eV measure 0.49 to 0.60 eV. So a low calculated electron barrier on Ge, or a high one for holes, is probably not a real contact's.", "notes": ["every interface is clean and at 0 K; the search lets the outer 3 to 4 Å of each crystal mix, which for a reactive metal can take up most or all of the contact, as that may be only 11 Å thick", "the search is short and can miss the lowest arrangement, and the barriers have no image lowering or band bending", "the k-mesh is shifted to leave out the zone's centre, so states at a band's very edge aren't sampled; a negative barrier means that the Fermi level lies in the band, and its size is rough", "VASP supplied the band edges' small steps from the k-mesh to the true extrema, and the spin–orbit shift"], "caution": "Some of these results are doubtful; see the notes after them.", "electron_barrier_eV": 0.62, "hole_barrier_eV": 0.03, "hse06_band_gap_eV": 0.65, "interface_energy_J_per_m2": 0.05, "interface_energy_with_no_reservoir_J_per_m2": 0.25, "values_are": "means over the cells", "cells_without_a_result": 0, "barrier_standard_error_eV": 0.07, "barrier_standard_error_is": "from the 0.14 eV by which such a contact's cells usually scatter", "chemical_potentials_against_the_elements_eV": {"Ge": 0.0, "V": -0.49, "Pd": -0.16}, "cells": [{"contact_face": "(001)", "contact_strains_percent": [4.5, -1.5], "area_angstrom2": 91.1, "formula": "Ge111Pd69V18", "electron_barrier_eV": 0.56, "hole_barrier_eV": 0.09, "interface_energy_J_per_m2": 0.04, "k_mesh": [4, 2, 1], "largest_force_eV_per_angstrom": 0.072, "relaxation_settled": true, "thickest_mixed_layer_angstrom": 3.8, "contact_atoms": 87, "contact_atoms_over_3.6_angstrom_from_the_semiconductors": 40, "structure_from_the_learned_potential": {"lattice_angstrom": [[8.027, 0.0, 0.0], [0.0, 11.351, 0.0], [2.029, 1.281, 41.336]], "species": ["V", "V", "V", "V", "V", "Pd", "Pd", "V", "Pd", "Pd", "Pd", "Pd", "Ge", "Ge", "Pd", "Pd", "Pd", "Pd", "Pd", "Pd", "Pd", "Pd", "Pd", "Pd", "Ge", "Ge", "Ge", "Ge", "Pd", "Pd", "Pd", "Ge", "Ge", "Ge", "Ge", "Pd", "Ge", "Ge", "Ge", "Ge", "Ge", "Ge", "Ge", "Ge", "Ge", "Ge", "Ge", "Ge", "Ge", "Ge", "Ge", "Ge", "Ge", "Ge", "Ge", "Ge", "Ge", "Ge", "Ge", "Ge", "Ge", "Ge", "Ge", "Ge", "Ge", "Ge", "Ge", "Ge", "Ge", "Ge", "Ge", "Ge", "Ge", "Ge", "Ge", "Ge", "Ge", "Ge", "Ge", "Ge", "Ge", "Ge", "Ge", "Ge", "Ge", "Ge", "Ge", "Ge", "Ge", "Ge", "Ge", "Ge", "Ge", "Ge", "Ge", "Ge", "Ge", "Ge", "Ge", "Ge", "Ge", "Ge", "Ge", "Ge", "Ge", "Ge", "Ge", "Ge", "Ge", "Ge", "Ge", "Ge", "Ge", "Ge", "Ge", "Ge", "Ge", "Ge", "Ge", "Ge", "Ge", "Ge", "Ge", "Ge", "Ge", "Ge", "Ge", "Ge", "Ge", "Pd", "Ge", "Ge", "Pd", "Pd", "Ge", "Ge", "Ge", "Pd", "Pd", "Pd", "Pd", "Pd", "Pd", "Pd", "Pd", "Pd", "Ge", "Pd", "Ge", "Ge", "Pd", "Pd", "Pd", "Pd", "V", "Pd", "V", "V", "Pd", "V", "V", "V", "Pd", "Pd", "Pd", "Pd", "Pd", "Pd", "Pd", "Pd", "Pd", "Pd", "Pd", "Pd", "V", "V", "V", "V", "V", "V", "Pd", "Pd", "Pd", "Pd", "Pd", "Pd", "Pd", "Pd", "Pd", "Pd", "Pd", "Pd", "Pd", "Pd", "Pd", "Pd", "Pd", "Pd"], "cartesian_positions_angstrom": [[6.082, 4.41, -18.134], [2.086, 4.374, -18.064], [2.068, 0.652, -17.853], [2.05, 8.132, -17.823], [6.073, 0.621, -17.832], [4.049, 2.559, -17.836], [0.088, 2.571, -17.825], [6.08, 8.156, -17.778], [4.118, 6.201, -17.76], [0.061, 6.29, -17.753], [4.153, 10.082, -17.698], [8.004, 9.941, -17.679], [0.156, 4.348, -16.046], [4.019, 4.348, -16.004], [2.059, 10.119, -15.969], [6.055, 2.821, -16.006], [2.079, 6.04, -15.939], [0.037, 0.695, -15.939], [2.084, 2.682, -15.901], [4.078, 0.76, -15.843], [4.025, 8.097, -15.823], [6.172, 5.81, -15.861], [6.085, 10.024, -15.641], [0.142, 8.011, -15.555], [3.89, 10.166, -14.364], [0.232, 10.178, -14.334], [6.017, 7.806, -14.312], [6.059, 0.919, -14.256], [8.007, 2.72, -14.045], [4.14, 5.932, -13.977], [4.121, 2.917, -13.807], [1.602, 6.66, -13.564], [6.387, 4.876, -13.371], [1.969, 2.437, -12.626], [6.103, 2.482, -12.303], [0.532, 4.675, -12.263], [3.105, 4.682, -12.164], [3.977, 9.777, -11.947], [6.026, 8.445, -11.931], [0.036, 9.811, -11.905], [1.994, 8.362, -11.803], [2.004, 1.517, -10.236], [3.976, 0.041, -10.095], [0.074, 5.649, -10.097], [6.035, 1.396, -10.075], [0.051, 0.042, -10.05], [6.027, 6.958, -10.009], [3.956, 5.622, -10.012], [2.015, 7.083, -9.775], [1.99, 2.805, -8.087], [6.01, 8.492, -8.059], [4.032, 9.979, -8.05], [0.002, 4.256, -8.066], [6.028, 2.821, -8.055], [8.013, 9.956, -8.036], [4.002, 4.211, -8.022], [2.017, 8.596, -7.925], [6.02, 7.095, -6.02], [6.02, 1.419, -6.02], [2.007, 7.095, -6.02], [2.007, 1.419, -6.02], [0.0, 0.0, -6.02], [0.0, 5.676, -6.02], [4.013, 0.0, -6.02], [4.013, 5.676, -6.02], [0.0, 9.932, -4.013], [0.0, 4.257, -4.013], [4.013, 9.932, -4.013], [4.013, 4.257, -4.013], [2.007, 2.838, -4.013], [2.007, 8.514, -4.013], [6.02, 2.838, -4.013], [6.02, 8.514, -4.013], [2.007, 1.419, -2.007], [2.007, 7.095, -2.007], [6.02, 1.419, -2.007], [6.02, 7.095, -2.007], [4.013, 5.676, -2.007], [4.013, 0.0, -2.007], [0.0, 5.676, -2.007], [0.0, 0.0, -2.007], [4.013, 4.257, 0.0], [4.013, 9.932, 0.0], [0.0, 4.257, 0.0], [0.0, 9.932, 0.0], [6.02, 8.514, 0.0], [6.02, 2.838, 0.0], [2.007, 8.514, 0.0], [2.007, 2.838, 0.0], [6.02, 7.095, 2.007], [6.02, 1.419, 2.007], [2.007, 7.095, 2.007], [2.007, 1.419, 2.007], [0.0, 0.0, 2.007], [0.0, 5.676, 2.007], [4.013, 0.0, 2.007], [4.013, 5.676, 2.007], [0.0, 9.932, 4.013], [0.0, 4.257, 4.013], [4.013, 9.932, 4.013], [4.013, 4.257, 4.013], [2.007, 2.838, 4.013], [2.007, 8.514, 4.013], [6.02, 2.838, 4.013], [6.02, 8.514, 4.013], [2.007, 1.419, 6.02], [2.007, 7.095, 6.02], [6.02, 1.419, 6.02], [6.02, 7.095, 6.02], [4.013, 5.676, 6.02], [4.013, 0.0, 6.02], [0.0, 5.676, 6.02], [0.0, 0.0, 6.02], [7.991, 4.179, 7.94], [3.998, 4.172, 7.992], [2.002, 8.577, 8.002], [4.034, 9.935, 8.025], [6.075, 8.564, 8.007], [0.026, 10.038, 8.087], [1.964, 2.795, 8.067], [5.995, 2.743, 8.105], [0.041, 5.568, 9.909], [6.075, 6.995, 9.89], [4.022, 5.692, 9.899], [1.995, 7.067, 9.912], [4.29, 10.946, 10.232], [5.915, 1.492, 10.285], [0.182, 10.993, 10.386], [1.794, 2.192, 10.472], [2.307, 11.381, 11.641], [0.763, 4.12, 11.788], [3.924, 2.151, 11.76], [7.757, 1.573, 11.948], [4.463, 9.448, 12.078], [6.173, 7.599, 12.261], [4.08, 5.24, 12.308], [2.062, 7.724, 12.303], [7.476, 9.828, 12.389], [1.993, 5.486, 13.56], [6.056, 5.581, 13.838], [4.051, 7.402, 13.844], [4.204, 0.371, 13.855], [4.171, 3.414, 13.898], [2.149, 9.54, 13.899], [1.923, 1.895, 13.914], [0.079, 7.49, 13.882], [6.195, 1.966, 13.919], [7.985, 3.715, 14.041], [0.38, 11.368, 14.088], [5.774, 9.586, 14.218], [6.269, 0.178, 15.702], [2.072, 7.448, 15.723], [2.14, 3.842, 15.791], [6.106, 7.564, 15.746], [4.124, 5.616, 15.862], [6.045, 3.727, 15.86], [0.134, 9.376, 15.861], [0.061, 5.64, 15.865], [2.194, 11.36, 15.871], [3.963, 9.452, 15.944], [0.192, 1.965, 16.021], [4.025, 1.854, 16.031], [4.136, 11.326, 17.757], [4.099, 7.56, 17.672], [4.099, 3.774, 17.786], [0.115, 11.334, 17.731], [0.079, 7.562, 17.707], [0.091, 3.784, 17.767], [6.113, 1.869, 17.853], [6.116, 9.476, 17.709], [6.106, 5.682, 17.771], [2.104, 1.903, 17.829], [2.076, 9.415, 17.796], [2.09, 5.673, 17.798], [2.09, 3.775, 19.694], [2.084, 11.329, 19.714], [2.096, 7.574, 19.657], [6.101, 3.76, 19.669], [6.122, 11.31, 19.7], [6.099, 7.618, 19.636], [4.09, 1.823, 19.716], [4.128, 9.453, 19.681], [4.102, 5.713, 19.661], [0.105, 1.835, 19.704], [0.053, 9.475, 19.676], [0.087, 5.693, 19.676], [2.094, 1.843, 21.642], [2.098, 9.459, 21.576], [2.1, 5.697, 21.526], [6.106, 1.858, 21.597], [6.104, 9.46, 21.643], [6.106, 5.69, 21.502], [4.098, 3.762, 21.567], [4.098, 11.325, 21.736], [4.103, 7.586, 21.633], [0.089, 3.745, 21.596], [0.087, 11.326, 21.698], [0.093, 7.609, 21.61]]}, "structure_relaxed_in_r2scan": {"lattice_angstrom": [[8.027, 0.0, 0.0], [0.0, 11.351, 0.0], [2.029, 1.276, 41.3]], "species": ["V", "V", "V", "V", "V", "Pd", "Pd", "V", "Pd", "Pd", "Pd", "Pd", "Ge", "Ge", "Pd", "Pd", "Pd", "Pd", "Pd", "Pd", "Pd", "Pd", "Pd", "Pd", "Ge", "Ge", "Ge", "Ge", "Pd", "Pd", "Pd", "Ge", "Ge", "Ge", "Ge", "Pd", "Ge", "Ge", "Ge", "Ge", "Ge", "Ge", "Ge", "Ge", "Ge", "Ge", "Ge", "Ge", "Ge", "Ge", "Ge", "Ge", "Ge", "Ge", "Ge", "Ge", "Ge", "Ge", "Ge", "Ge", "Ge", "Ge", "Ge", "Ge", "Ge", "Ge", "Ge", "Ge", "Ge", "Ge", "Ge", "Ge", "Ge", "Ge", "Ge", "Ge", "Ge", "Ge", "Ge", "Ge", "Ge", "Ge", "Ge", "Ge", "Ge", "Ge", "Ge", "Ge", "Ge", "Ge", "Ge", "Ge", "Ge", "Ge", "Ge", "Ge", "Ge", "Ge", "Ge", "Ge", "Ge", "Ge", "Ge", "Ge", "Ge", "Ge", "Ge", "Ge", "Ge", "Ge", "Ge", "Ge", "Ge", "Ge", "Ge", "Ge", "Ge", "Ge", "Ge", "Ge", "Ge", "Ge", "Ge", "Ge", "Ge", "Ge", "Ge", "Ge", "Ge", "Pd", "Ge", "Ge", "Pd", "Pd", "Ge", "Ge", "Ge", "Pd", "Pd", "Pd", "Pd", "Pd", "Pd", "Pd", "Pd", "Pd", "Ge", "Pd", "Ge", "Ge", "Pd", "Pd", "Pd", "Pd", "V", "Pd", "V", "V", "Pd", "V", "V", "V", "Pd", "Pd", "Pd", "Pd", "Pd", "Pd", "Pd", "Pd", "Pd", "Pd", "Pd", "Pd", "V", "V", "V", "V", "V", "V", "Pd", "Pd", "Pd", "Pd", "Pd", "Pd", "Pd", "Pd", "Pd", "Pd", "Pd", "Pd", "Pd", "Pd", "Pd", "Pd", "Pd", "Pd"], "cartesian_positions_angstrom": [[6.095, 4.406, -18.105], [2.078, 4.374, -18.007], [2.067, 0.641, -17.829], [2.058, 8.144, -17.806], [6.07, 0.617, -17.821], [4.056, 2.54, -17.8], [0.077, 2.56, -17.803], [6.068, 8.148, -17.783], [4.138, 6.204, -17.732], [0.044, 6.302, -17.739], [4.133, 10.09, -17.706], [8.025, 9.945, -17.691], [0.19, 4.34, -16.008], [3.988, 4.335, -15.991], [2.054, 10.11, -15.941], [6.054, 2.821, -15.988], [2.072, 6.098, -15.94], [0.035, 0.673, -15.937], [2.079, 2.62, -15.896], [4.086, 0.726, -15.821], [4.024, 8.122, -15.838], [6.183, 5.771, -15.829], [6.082, 10.028, -15.683], [0.113, 8.036, -15.593], [3.886, 10.143, -14.355], [0.224, 10.179, -14.332], [6.006, 7.778, -14.299], [6.063, 0.911, -14.245], [8.014, 2.689, -14.026], [4.153, 5.929, -14.012], [4.083, 2.87, -13.829], [1.64, 6.637, -13.535], [6.397, 4.886, -13.373], [1.945, 2.528, -12.535], [6.076, 2.458, -12.331], [0.511, 4.7, -12.253], [3.137, 4.705, -12.17], [3.992, 9.777, -11.934], [6.042, 8.444, -11.929], [0.033, 9.828, -11.9], [1.993, 8.374, -11.825], [2.01, 1.501, -10.21], [3.995, 0.051, -10.092], [0.052, 5.667, -10.069], [6.04, 1.431, -10.068], [0.041, 0.05, -10.042], [6.015, 6.976, -9.995], [3.958, 5.618, -10.003], [2.009, 7.086, -9.793], [1.992, 2.814, -8.076], [6.004, 8.497, -8.048], [4.036, 9.979, -8.048], [0.005, 4.254, -8.061], [6.028, 2.839, -8.037], [8.006, 9.948, -8.037], [4.001, 4.214, -8.011], [2.021, 8.597, -7.935], [6.02, 7.095, -6.02], [6.02, 1.419, -6.02], [2.007, 7.095, -6.02], [2.007, 1.419, -6.02], [0.0, 0.0, -6.02], [0.0, 5.676, -6.02], [4.013, 0.0, -6.02], [4.013, 5.676, -6.02], [0.0, 9.932, -4.013], [0.0, 4.257, -4.013], [4.013, 9.932, -4.013], [4.013, 4.257, -4.013], [2.007, 2.838, -4.013], [2.007, 8.514, -4.013], [6.02, 2.838, -4.013], [6.02, 8.514, -4.013], [2.007, 1.419, -2.007], [2.007, 7.095, -2.007], [6.02, 1.419, -2.007], [6.02, 7.095, -2.007], [4.013, 5.676, -2.007], [4.013, 0.0, -2.007], [0.0, 5.676, -2.007], [0.0, 0.0, -2.007], [4.013, 4.257, 0.0], [4.013, 9.932, 0.0], [0.0, 4.257, 0.0], [0.0, 9.932, 0.0], [6.02, 8.514, 0.0], [6.02, 2.838, 0.0], [2.007, 8.514, 0.0], [2.007, 2.838, 0.0], [6.02, 7.095, 2.007], [6.02, 1.419, 2.007], [2.007, 7.095, 2.007], [2.007, 1.419, 2.007], [0.0, 0.0, 2.007], [0.0, 5.676, 2.007], [4.013, 0.0, 2.007], [4.013, 5.676, 2.007], [0.0, 9.932, 4.013], [0.0, 4.257, 4.013], [4.013, 9.932, 4.013], [4.013, 4.257, 4.013], [2.007, 2.838, 4.013], [2.007, 8.514, 4.013], [6.02, 2.838, 4.013], [6.02, 8.514, 4.013], [2.007, 1.419, 6.02], [2.007, 7.095, 6.02], [6.02, 1.419, 6.02], [6.02, 7.095, 6.02], [4.013, 5.676, 6.02], [4.013, 0.0, 6.02], [0.0, 5.676, 6.02], [0.0, 0.0, 6.02], [8.0, 4.189, 7.941], [3.995, 4.177, 7.979], [2.002, 8.588, 7.998], [4.042, 9.941, 8.028], [6.078, 8.556, 8.022], [0.02, 10.041, 8.08], [1.972, 2.797, 8.057], [5.995, 2.762, 8.097], [0.054, 5.565, 9.926], [6.074, 6.969, 9.892], [4.007, 5.692, 9.881], [1.998, 7.091, 9.913], [4.353, 10.957, 10.25], [5.928, 1.548, 10.291], [0.168, 10.952, 10.398], [1.843, 2.181, 10.465], [2.327, 11.363, 11.63], [0.84, 4.108, 11.762], [3.966, 2.178, 11.778], [7.8, 1.557, 11.928], [4.452, 9.495, 12.125], [6.161, 7.621, 12.258], [4.052, 5.201, 12.28], [2.044, 7.703, 12.312], [7.421, 9.865, 12.422], [1.988, 5.485, 13.58], [6.028, 5.573, 13.817], [4.034, 7.396, 13.853], [4.219, 0.441, 13.816], [4.174, 3.437, 13.932], [2.116, 9.51, 13.91], [1.91, 1.927, 13.928], [0.064, 7.479, 13.862], [6.206, 1.984, 13.919], [7.966, 3.739, 13.99], [0.416, 11.376, 14.085], [5.783, 9.512, 14.272], [6.271, 0.156, 15.668], [2.057, 7.412, 15.718], [2.118, 3.854, 15.797], [6.102, 7.521, 15.756], [4.136, 5.6, 15.879], [6.06, 3.751, 15.849], [0.16, 9.373, 15.876], [0.026, 5.642, 15.858], [2.198, 11.354, 15.848], [3.929, 9.426, 15.933], [0.2, 1.963, 15.992], [4.043, 1.847, 16.003], [4.13, 11.314, 17.742], [4.087, 7.55, 17.664], [4.093, 3.769, 17.772], [0.108, 11.332, 17.706], [0.079, 7.552, 17.686], [0.086, 3.775, 17.748], [6.11, 1.858, 17.826], [6.114, 9.472, 17.699], [6.099, 5.673, 17.775], [2.102, 1.899, 17.799], [2.068, 9.405, 17.786], [2.09, 5.663, 17.799], [2.099, 3.77, 19.686], [2.101, 11.33, 19.679], [2.094, 7.563, 19.658], [6.099, 3.752, 19.657], [6.117, 11.31, 19.671], [6.104, 7.604, 19.625], [4.081, 1.811, 19.704], [4.128, 9.439, 19.672], [4.101, 5.708, 19.662], [0.104, 1.823, 19.688], [0.036, 9.47, 19.658], [0.081, 5.683, 19.668], [2.088, 1.841, 21.632], [2.087, 9.444, 21.554], [2.098, 5.692, 21.53], [6.105, 1.861, 21.583], [6.104, 9.446, 21.632], [6.101, 5.682, 21.514], [4.098, 3.751, 21.571], [4.093, 11.316, 21.718], [4.106, 7.585, 21.646], [0.087, 3.734, 21.592], [0.086, 11.315, 21.684], [0.085, 7.606, 21.599]]}}, {"contact_face": "(100)", "contact_strains_percent": [3.6, -1.5], "area_angstrom2": 91.1, "formula": "Ge104Pd64V17", "electron_barrier_eV": 0.7, "hole_barrier_eV": -0.05, "interface_energy_J_per_m2": 0.14, "depth_of_the_deepest_atom_whose_bonding_differs_from_the_bulks_angstrom": 4.1, "k_mesh": [4, 2, 1], "largest_force_eV_per_angstrom": 0.092, "relaxation_settled": true, "thickest_mixed_layer_angstrom": 4.9, "contact_atoms": 81, "contact_atoms_over_3.6_angstrom_from_the_semiconductors": 33, "structure_from_the_learned_potential": {"lattice_angstrom": [[8.027, 0.0, 0.0], [0.0, 11.351, 0.0], [-2.953, 1.268, 38.593]], "species": ["V", "Pd", "V", "Pd", "Pd", "Pd", "V", "Pd", "Pd", "Pd", "Pd", "Pd", "V", "Ge", "Ge", "V", "Pd", "Pd", "Pd", "Pd", "Pd", "Pd", "Pd", "Ge", "Ge", "Ge", "Pd", "Ge", "Ge", "Ge", "Pd", "Ge", "Ge", "Pd", "Ge", "Ge", "Ge", "Ge", "Ge", "Ge", "Pd", "Ge", "Ge", "Ge", "Ge", "Ge", "Ge", "Ge", "Ge", "Ge", "Ge", "Ge", "Ge", "Ge", "Ge", "Ge", "Ge", "Ge", "Ge", "Ge", "Ge", "Ge", "Ge", "Ge", "Ge", "Ge", "Ge", "Ge", "Ge", "Ge", "Ge", "Ge", "Ge", "Ge", "Ge", "Ge", "Ge", "Ge", "Ge", "Ge", "Ge", "Ge", "Ge", "Ge", "Ge", "Ge", "Ge", "Ge", "Ge", "Ge", "Ge", "Ge", "Ge", "Ge", "Ge", "Ge", "Ge", "Ge", "Ge", "Ge", "Ge", "Ge", "Ge", "Ge", "Ge", "Ge", "Ge", "Ge", "Ge", "Ge", "Ge", "Ge", "Ge", "Pd", "Ge", "Ge", "Ge", "Ge", "Ge", "Ge", "Ge", "Ge", "Pd", "Ge", "Ge", "Pd", "Pd", "Pd", "Ge", "Pd", "Pd", "Pd", "Ge", "Ge", "Ge", "Ge", "Ge", "Pd", "Pd", "Pd", "Pd", "Pd", "Pd", "Pd", "Pd", "Pd", "V", "V", "V", "V", "V", "V", "Pd", "Pd", "Pd", "Pd", "Pd", "Pd", "Pd", "Pd", "Pd", "V", "V", "V", "Pd", "Pd", "Pd", "Pd", "Pd", "Pd", "Pd", "Pd", "Pd", "V", "V", "V", "Pd", "Pd", "Pd", "Pd", "Pd", "Pd", "Pd", "Pd", "Pd"], "cartesian_positions_angstrom": [[7.996, 1.879, -16.016], [3.985, 1.923, -15.87], [7.99, 9.439, -15.752], [3.953, 9.426, -15.74], [3.967, 5.631, -15.698], [1.904, 3.754, -15.759], [7.987, 5.63, -15.722], [6.063, 3.756, -15.735], [1.9, 0.05, -15.731], [6.048, 0.054, -15.724], [6.047, 7.511, -15.66], [1.876, 7.535, -15.639], [3.974, 0.004, -14.09], [2.147, 1.981, -14.006], [5.848, 1.945, -13.979], [3.946, 7.556, -13.935], [5.981, 9.524, -13.862], [1.902, 9.6, -13.782], [-0.012, 3.334, -13.775], [2.017, 5.549, -13.679], [5.88, 5.56, -13.662], [7.972, 7.543, -13.546], [0.023, 0.543, -13.63], [3.944, 4.711, -12.353], [7.964, 5.258, -12.32], [7.908, 9.788, -12.282], [3.954, 2.229, -12.217], [2.104, 7.562, -12.213], [5.786, 7.579, -12.2], [3.902, 9.677, -12.227], [5.769, 0.09, -11.911], [0.028, 2.164, -11.59], [5.806, 2.253, -10.563], [0.346, 11.282, -10.458], [2.24, 1.795, -10.39], [3.7, 11.101, -10.204], [3.984, 5.607, -9.964], [7.99, 5.689, -9.899], [1.994, 7.038, -9.833], [5.966, 7.052, -9.827], [5.914, 0.25, -9.066], [0.022, 10.171, -8.226], [2.046, 2.776, -8.09], [5.989, 2.775, -8.079], [0.004, 4.155, -8.004], [4.01, 4.215, -7.971], [6.096, 8.637, -7.988], [1.944, 8.614, -7.984], [4.019, 9.933, -7.997], [6.02, 7.095, -6.02], [6.02, 1.419, -6.02], [2.007, 7.095, -6.02], [2.007, 1.419, -6.02], [0.0, 0.0, -6.02], [0.0, 5.676, -6.02], [4.013, 0.0, -6.02], [4.013, 5.676, -6.02], [0.0, 9.932, -4.013], [0.0, 4.257, -4.013], [4.013, 9.932, -4.013], [4.013, 4.257, -4.013], [2.007, 2.838, -4.013], [2.007, 8.514, -4.013], [6.02, 2.838, -4.013], [6.02, 8.514, -4.013], [2.007, 1.419, -2.007], [2.007, 7.095, -2.007], [6.02, 1.419, -2.007], [6.02, 7.095, -2.007], [4.013, 5.676, -2.007], [4.013, 0.0, -2.007], [0.0, 5.676, -2.007], [0.0, 0.0, -2.007], [4.013, 4.257, 0.0], [4.013, 9.932, 0.0], [0.0, 4.257, 0.0], [0.0, 9.932, 0.0], [6.02, 8.514, 0.0], [6.02, 2.838, 0.0], [2.007, 8.514, 0.0], [2.007, 2.838, 0.0], [6.02, 7.095, 2.007], [6.02, 1.419, 2.007], [2.007, 7.095, 2.007], [2.007, 1.419, 2.007], [0.0, 0.0, 2.007], [0.0, 5.676, 2.007], [4.013, 0.0, 2.007], [4.013, 5.676, 2.007], [0.0, 9.932, 4.013], [0.0, 4.257, 4.013], [4.013, 9.932, 4.013], [4.013, 4.257, 4.013], [2.007, 2.838, 4.013], [2.007, 8.514, 4.013], [6.02, 2.838, 4.013], [6.02, 8.514, 4.013], [2.007, 1.419, 6.02], [2.007, 7.095, 6.02], [6.02, 1.419, 6.02], [6.02, 7.095, 6.02], [4.013, 5.676, 6.02], [4.013, 0.0, 6.02], [0.0, 5.676, 6.02], [0.0, 0.0, 6.02], [2.004, 2.932, 7.91], [6.048, 8.561, 7.989], [0.03, 9.982, 8.036], [5.964, 2.698, 8.131], [7.937, 4.205, 8.031], [4.076, 10.043, 8.126], [2.046, 8.542, 8.06], [4.037, 4.278, 8.207], [5.706, 0.45, 9.1], [1.796, 1.663, 9.949], [7.92, 0.097, 10.066], [7.846, 5.555, 10.11], [1.788, 7.121, 10.093], [6.126, 7.445, 10.174], [4.022, 0.808, 10.742], [3.713, 4.926, 10.762], [3.407, 9.734, 11.258], [3.919, 7.314, 11.289], [8.092, 8.448, 11.418], [1.654, 3.571, 11.482], [0.982, 10.637, 12.126], [7.843, 4.772, 12.464], [5.027, 0.753, 13.029], [6.176, 3.073, 13.144], [3.555, 3.135, 13.114], [5.118, 5.507, 13.058], [5.046, 8.953, 13.278], [1.352, 1.601, 13.369], [7.142, 7.094, 13.387], [6.982, 10.64, 13.499], [2.982, 6.933, 13.544], [3.043, 10.61, 13.668], [6.954, 1.368, 15.009], [0.98, 10.741, 15.116], [6.891, 4.985, 15.111], [3.127, 1.293, 15.176], [3.15, 5.036, 15.145], [0.992, 6.857, 15.107], [6.997, 8.807, 15.219], [1.027, 3.239, 15.156], [3.042, 8.76, 15.253], [5.085, 6.936, 15.355], [4.968, 3.198, 15.412], [5.055, 10.687, 15.449], [1.009, 8.809, 17.105], [1.009, 1.3, 17.07], [1.022, 5.079, 17.102], [5.031, 8.816, 17.166], [5.055, 1.269, 17.124], [5.037, 5.06, 17.163], [7.074, 6.912, 17.097], [7.085, 10.756, 17.079], [7.069, 3.155, 17.1], [2.994, 6.906, 17.121], [2.98, 10.725, 17.1], [2.987, 3.163, 17.124], [5.029, 10.698, 19.038], [5.039, 3.144, 19.027], [5.029, 6.965, 19.061], [1.018, 10.705, 19.042], [1.018, 3.143, 19.028], [1.016, 6.97, 19.035], [3.027, 8.83, 19.038], [3.017, 1.24, 19.019], [3.002, 5.058, 19.034], [7.031, 8.838, 19.028], [7.05, 1.245, 19.021], [7.061, 5.06, 19.026], [1.02, 1.274, 20.913], [1.019, 5.086, 20.9], [1.017, 8.75, 21.014], [5.031, 1.2, 20.897], [5.034, 5.089, 20.888], [5.029, 8.84, 20.978], [7.05, 10.703, 20.971], [7.018, 3.15, 20.892], [7.039, 6.959, 20.964], [2.999, 10.703, 20.981], [3.056, 3.152, 20.894], [3.016, 6.944, 20.966]]}, "structure_relaxed_in_r2scan": {"lattice_angstrom": [[8.027, 0.0, 0.0], [0.0, 11.351, 0.0], [-2.955, 1.276, 38.559]], "species": ["V", "Pd", "V", "Pd", "Pd", "Pd", "V", "Pd", "Pd", "Pd", "Pd", "Pd", "V", "Ge", "Ge", "V", "Pd", "Pd", "Pd", "Pd", "Pd", "Pd", "Pd", "Ge", "Ge", "Ge", "Pd", "Ge", "Ge", "Ge", "Pd", "Ge", "Ge", "Pd", "Ge", "Ge", "Ge", "Ge", "Ge", "Ge", "Pd", "Ge", "Ge", "Ge", "Ge", "Ge", "Ge", "Ge", "Ge", "Ge", "Ge", "Ge", "Ge", "Ge", "Ge", "Ge", "Ge", "Ge", "Ge", "Ge", "Ge", "Ge", "Ge", "Ge", "Ge", "Ge", "Ge", "Ge", "Ge", "Ge", "Ge", "Ge", "Ge", "Ge", "Ge", "Ge", "Ge", "Ge", "Ge", "Ge", "Ge", "Ge", "Ge", "Ge", "Ge", "Ge", "Ge", "Ge", "Ge", "Ge", "Ge", "Ge", "Ge", "Ge", "Ge", "Ge", "Ge", "Ge", "Ge", "Ge", "Ge", "Ge", "Ge", "Ge", "Ge", "Ge", "Ge", "Ge", "Ge", "Ge", "Ge", "Ge", "Ge", "Pd", "Ge", "Ge", "Ge", "Ge", "Ge", "Ge", "Ge", "Ge", "Pd", "Ge", "Ge", "Pd", "Pd", "Pd", "Ge", "Pd", "Pd", "Pd", "Ge", "Ge", "Ge", "Ge", "Ge", "Pd", "Pd", "Pd", "Pd", "Pd", "Pd", "Pd", "Pd", "Pd", "V", "V", "V", "V", "V", "V", "Pd", "Pd", "Pd", "Pd", "Pd", "Pd", "Pd", "Pd", "Pd", "V", "V", "V", "Pd", "Pd", "Pd", "Pd", "Pd", "Pd", "Pd", "Pd", "Pd", "V", "V", "V", "Pd", "Pd", "Pd", "Pd", "Pd", "Pd", "Pd", "Pd", "Pd"], "cartesian_positions_angstrom": [[8.0, 1.856, -15.969], [3.986, 1.949, -15.854], [7.983, 9.465, -15.768], [3.956, 9.442, -15.754], [3.971, 5.587, -15.686], [1.886, 3.753, -15.759], [7.982, 5.62, -15.729], [6.075, 3.757, -15.741], [1.915, 0.05, -15.706], [6.034, 0.041, -15.702], [6.018, 7.511, -15.66], [1.912, 7.529, -15.651], [3.983, 0.061, -14.08], [2.124, 1.991, -14.005], [5.869, 1.967, -14.0], [3.951, 7.517, -13.989], [5.948, 9.487, -13.845], [1.933, 9.552, -13.798], [-0.018, 3.338, -13.787], [2.034, 5.567, -13.682], [5.888, 5.56, -13.659], [7.975, 7.539, -13.608], [0.014, 0.521, -13.609], [3.945, 4.677, -12.334], [7.99, 5.242, -12.308], [7.927, 9.76, -12.298], [3.952, 2.163, -12.22], [2.092, 7.554, -12.213], [5.802, 7.555, -12.205], [3.892, 9.672, -12.263], [5.757, 0.08, -11.925], [0.05, 2.203, -11.584], [5.816, 2.244, -10.558], [0.242, 11.295, -10.475], [2.207, 1.702, -10.354], [3.725, 11.066, -10.24], [3.977, 5.61, -9.974], [7.996, 5.706, -9.892], [2.004, 7.064, -9.823], [5.961, 7.058, -9.82], [5.845, 0.3, -9.055], [0.004, 10.191, -8.234], [2.045, 2.765, -8.086], [5.979, 2.783, -8.071], [0.006, 4.155, -8.007], [4.001, 4.222, -7.975], [6.113, 8.627, -7.972], [1.94, 8.646, -7.981], [4.051, 9.93, -7.981], [6.02, 7.095, -6.02], [6.02, 1.419, -6.02], [2.007, 7.095, -6.02], [2.007, 1.419, -6.02], [0.0, 0.0, -6.02], [0.0, 5.676, -6.02], [4.013, 0.0, -6.02], [4.013, 5.676, -6.02], [0.0, 9.932, -4.013], [0.0, 4.257, -4.013], [4.013, 9.932, -4.013], [4.013, 4.257, -4.013], [2.007, 2.838, -4.013], [2.007, 8.514, -4.013], [6.02, 2.838, -4.013], [6.02, 8.514, -4.013], [2.007, 1.419, -2.007], [2.007, 7.095, -2.007], [6.02, 1.419, -2.007], [6.02, 7.095, -2.007], [4.013, 5.676, -2.007], [4.013, 0.0, -2.007], [0.0, 5.676, -2.007], [0.0, 0.0, -2.007], [4.013, 4.257, 0.0], [4.013, 9.932, 0.0], [0.0, 4.257, 0.0], [0.0, 9.932, 0.0], [6.02, 8.514, 0.0], [6.02, 2.838, 0.0], [2.007, 8.514, 0.0], [2.007, 2.838, 0.0], [6.02, 7.095, 2.007], [6.02, 1.419, 2.007], [2.007, 7.095, 2.007], [2.007, 1.419, 2.007], [0.0, 0.0, 2.007], [0.0, 5.676, 2.007], [4.013, 0.0, 2.007], [4.013, 5.676, 2.007], [0.0, 9.932, 4.013], [0.0, 4.257, 4.013], [4.013, 9.932, 4.013], [4.013, 4.257, 4.013], [2.007, 2.838, 4.013], [2.007, 8.514, 4.013], [6.02, 2.838, 4.013], [6.02, 8.514, 4.013], [2.007, 1.419, 6.02], [2.007, 7.095, 6.02], [6.02, 1.419, 6.02], [6.02, 7.095, 6.02], [4.013, 5.676, 6.02], [4.013, 0.0, 6.02], [0.0, 5.676, 6.02], [0.0, 0.0, 6.02], [2.029, 2.929, 7.902], [6.033, 8.541, 8.004], [0.017, 9.968, 8.026], [5.979, 2.675, 8.12], [7.956, 4.188, 8.037], [4.066, 10.047, 8.115], [2.045, 8.538, 8.068], [4.054, 4.271, 8.218], [5.734, 0.424, 9.125], [1.82, 1.642, 9.925], [7.965, 0.079, 10.054], [7.877, 5.539, 10.123], [1.799, 7.115, 10.102], [6.142, 7.406, 10.199], [4.037, 0.745, 10.748], [3.679, 4.943, 10.736], [3.387, 9.713, 11.289], [3.93, 7.313, 11.316], [8.108, 8.428, 11.451], [1.636, 3.551, 11.447], [0.978, 10.656, 12.156], [7.842, 4.735, 12.486], [5.047, 0.807, 13.043], [6.135, 3.086, 13.139], [3.53, 3.204, 13.124], [5.134, 5.524, 13.083], [5.025, 8.917, 13.344], [1.375, 1.66, 13.351], [7.147, 7.088, 13.435], [6.967, 10.625, 13.517], [2.978, 6.929, 13.562], [3.044, 10.64, 13.674], [6.962, 1.366, 15.031], [0.986, 10.732, 15.146], [6.895, 4.99, 15.123], [3.105, 1.308, 15.189], [3.158, 5.065, 15.168], [1.009, 6.866, 15.136], [7.005, 8.817, 15.246], [1.03, 3.242, 15.191], [3.035, 8.775, 15.265], [5.079, 6.96, 15.353], [4.973, 3.175, 15.41], [5.032, 10.712, 15.424], [1.01, 8.829, 17.083], [0.996, 1.313, 17.091], [1.02, 5.066, 17.109], [5.025, 8.83, 17.196], [5.049, 1.278, 17.141], [5.038, 5.05, 17.177], [7.064, 6.919, 17.088], [7.067, 10.766, 17.08], [7.058, 3.154, 17.103], [3.006, 6.921, 17.126], [2.992, 10.735, 17.104], [3.002, 3.174, 17.13], [5.026, 10.702, 19.045], [5.037, 3.157, 19.031], [5.035, 6.971, 19.054], [1.012, 10.708, 19.027], [1.022, 3.149, 19.033], [1.012, 6.982, 19.025], [3.024, 8.841, 19.036], [3.003, 1.244, 19.013], [2.992, 5.069, 19.024], [7.03, 8.844, 19.019], [7.055, 1.25, 19.015], [7.071, 5.071, 19.015], [1.016, 1.276, 20.884], [1.018, 5.122, 20.877], [1.015, 8.761, 20.986], [5.03, 1.207, 20.879], [5.033, 5.088, 20.843], [5.028, 8.857, 20.982], [7.047, 10.715, 20.956], [7.011, 3.151, 20.883], [7.037, 6.964, 20.95], [3.008, 10.716, 20.961], [3.068, 3.15, 20.886], [3.023, 6.951, 20.949]]}}, {"contact_face": "(001)", "contact_strains_percent": [4.5, -1.5], "area_angstrom2": 91.1, "formula": "Ge105Pd67V18", "electron_barrier_eV": 0.65, "hole_barrier_eV": 0.0, "interface_energy_J_per_m2": 0.09, "rough_electron_barriers_at_the_semiconductors_upper_and_lower_faces_from_the_field_in_its_middle_eV": [0.74, 0.56], "k_mesh": [6, 2, 1], "largest_force_eV_per_angstrom": 0.066, "relaxation_settled": true, "thickest_mixed_layer_angstrom": 4.5, "contact_atoms": 85, "contact_atoms_over_3.6_angstrom_from_the_semiconductors": 33, "structure_from_the_learned_potential": {"lattice_angstrom": [[0.0, 5.676, 0.0], [-16.053, 0.0, 0.0], [-6.335, 0.397, 39.394]], "species": ["V", "V", "V", "V", "V", "V", "Pd", "Pd", "Pd", "Pd", "Pd", "Pd", "Ge", "Ge", "Pd", "Ge", "Ge", "Pd", "Pd", "Pd", "Pd", "Pd", "Pd", "Pd", "Pd", "Ge", "Ge", "Ge", "Ge", "Pd", "Pd", "Pd", "Pd", "Ge", "Ge", "Ge", "Ge", "Ge", "Ge", "Ge", "Ge", "Ge", "Ge", "Ge", "Ge", "Ge", "Ge", "Ge", "Ge", "Ge", "Ge", "Ge", "Ge", "Ge", "Ge", "Ge", "Ge", "Ge", "Ge", "Ge", "Ge", "Ge", "Ge", "Ge", "Ge", "Ge", "Ge", "Ge", "Ge", "Ge", "Ge", "Ge", "Ge", "Ge", "Ge", "Ge", "Ge", "Ge", "Ge", "Ge", "Ge", "Ge", "Ge", "Ge", "Ge", "Ge", "Ge", "Ge", "Ge", "Ge", "Ge", "Ge", "Ge", "Ge", "Ge", "Ge", "Ge", "Ge", "Ge", "Ge", "Ge", "Ge", "Ge", "Ge", "Ge", "Ge", "Ge", "Ge", "Ge", "Ge", "Ge", "Ge", "Ge", "Ge", "Pd", "Ge", "Ge", "Ge", "Ge", "Ge", "Ge", "Ge", "Ge", "Ge", "Pd", "Pd", "Pd", "Ge", "Pd", "Ge", "Pd", "Pd", "Pd", "Pd", "Pd", "Ge", "Pd", "Pd", "Ge", "Ge", "Ge", "Ge", "Pd", "Pd", "Pd", "Pd", "V", "Pd", "Pd", "V", "V", "V", "V", "V", "Pd", "Pd", "Pd", "Pd", "Pd", "Pd", "Pd", "Pd", "Pd", "Pd", "Pd", "Pd", "V", "Pd", "V", "Pd", "V", "Pd", "V", "Pd", "V", "Pd", "V", "Pd", "Pd", "Pd", "Pd", "Pd", "Pd", "Pd", "Pd", "Pd", "Pd", "Pd", "Pd", "Pd"], "cartesian_positions_angstrom": [[-1.174, 5.168, -16.118], [-6.638, 5.03, -16.091], [-11.91, 5.212, -16.106], [-3.98, 2.292, -16.052], [-9.268, 2.173, -16.048], [-14.681, 2.168, -16.031], [-11.973, 2.132, -16.006], [-9.221, 5.208, -15.993], [-6.568, 2.219, -15.923], [-14.647, 5.171, -15.929], [-1.252, 2.313, -15.898], [-3.885, 5.218, -15.846], [-13.272, 3.665, -14.374], [-5.452, 0.639, -14.179], [-10.632, 3.655, -14.302], [-2.462, 0.911, -14.162], [-2.634, 3.744, -14.219], [-7.891, 3.755, -14.104], [-10.607, 0.802, -14.043], [-0.002, 3.834, -14.026], [-13.315, 0.844, -14.005], [-5.149, 3.65, -13.924], [-7.907, 0.86, -13.919], [-16.052, 0.961, -13.825], [-4.08, 1.434, -12.322], [-9.34, 4.995, -12.382], [-6.712, 2.475, -12.307], [-11.778, 2.137, -12.276], [-14.697, 5.222, -12.214], [-1.95, 4.925, -12.136], [-12.082, 4.686, -12.165], [-14.25, 2.728, -12.088], [-9.342, 2.52, -11.98], [-0.683, 2.718, -11.885], [-3.895, 5.393, -10.422], [-5.983, 1.254, -10.205], [-8.156, 5.634, -10.137], [-2.002, 1.44, -10.137], [0.001, 5.631, -10.027], [-12.084, 0.059, -9.963], [-14.086, 1.53, -9.933], [-10.07, 1.486, -9.862], [-5.992, 2.77, -8.142], [-4.001, 4.284, -8.132], [-7.989, 4.251, -8.072], [-2.017, 2.821, -8.054], [-0.018, 4.237, -8.015], [-12.047, 4.28, -8.003], [-14.053, 2.895, -7.945], [-10.025, 2.92, -7.936], [-14.047, 1.419, -6.02], [-10.033, 1.419, -6.02], [-6.02, 1.419, -6.02], [-2.007, 1.419, -6.02], [-12.04, 0.0, -6.02], [-8.027, 0.0, -6.02], [-4.013, 0.0, -6.02], [0.0, 0.0, -6.02], [-12.04, 4.257, -4.013], [-8.027, 4.257, -4.013], [-4.013, 4.257, -4.013], [0.0, 4.257, -4.013], [-10.033, 2.838, -4.013], [-6.02, 2.838, -4.013], [-2.007, 2.838, -4.013], [-14.047, 2.838, -4.013], [-10.033, 1.419, -2.007], [-6.02, 1.419, -2.007], [-2.007, 1.419, -2.007], [-14.047, 1.419, -2.007], [-8.027, 0.0, -2.007], [-4.013, 0.0, -2.007], [0.0, 0.0, -2.007], [-12.04, 0.0, -2.007], [-8.027, 4.257, 0.0], [-4.013, 4.257, 0.0], [0.0, 4.257, 0.0], [-12.04, 4.257, 0.0], [-6.02, 2.838, 0.0], [-2.007, 2.838, 0.0], [-14.047, 2.838, 0.0], [-10.033, 2.838, 0.0], [-6.02, 1.419, 2.007], [-2.007, 1.419, 2.007], [-14.047, 1.419, 2.007], [-10.033, 1.419, 2.007], [-4.013, 0.0, 2.007], [0.0, 0.0, 2.007], [-12.04, 0.0, 2.007], [-8.027, 0.0, 2.007], [-4.013, 4.257, 4.013], [0.0, 4.257, 4.013], [-12.04, 4.257, 4.013], [-8.027, 4.257, 4.013], [-2.007, 2.838, 4.013], [-14.047, 2.838, 4.013], [-10.033, 2.838, 4.013], [-6.02, 2.838, 4.013], [-2.007, 1.419, 6.02], [-14.047, 1.419, 6.02], [-10.033, 1.419, 6.02], [-6.02, 1.419, 6.02], [0.0, 0.0, 6.02], [-12.04, 0.0, 6.02], [-8.027, 0.0, 6.02], [-4.013, 0.0, 6.02], [0.11, 4.132, 7.964], [-10.163, 2.961, 7.939], [-8.115, 4.279, 7.991], [-6.105, 2.854, 8.05], [-13.901, 2.65, 8.129], [-4.017, 4.266, 8.148], [-12.163, 4.431, 8.148], [-1.971, 2.793, 8.124], [-13.066, 0.697, 9.637], [-15.505, 0.023, 9.826], [-6.262, 1.339, 10.025], [-9.954, 1.732, 10.032], [-3.964, 0.253, 10.089], [-8.344, 5.484, 10.116], [-1.318, 1.703, 10.336], [-11.583, 5.007, 11.19], [-13.976, 2.232, 11.338], [-0.68, 3.991, 11.413], [-9.417, 3.717, 11.599], [-14.115, 4.651, 11.753], [-11.59, 1.792, 11.845], [-7.27, 2.529, 11.97], [-2.316, 0.197, 12.099], [-4.959, 5.154, 12.229], [-11.672, 4.182, 13.618], [-14.158, 1.244, 13.616], [-9.085, 1.44, 13.642], [-6.396, 4.052, 13.801], [-6.245, 1.211, 13.767], [-0.674, 1.276, 13.748], [-0.746, 3.96, 13.844], [-3.567, 3.906, 13.882], [-3.69, 1.328, 13.913], [-8.972, 4.195, 14.012], [-14.253, 4.163, 14.145], [-11.602, 1.218, 14.184], [-12.922, 2.703, 15.695], [-15.628, 5.654, 15.671], [-10.225, 5.502, 15.691], [-7.632, 2.629, 15.696], [-2.247, 5.39, 15.735], [-2.144, 2.427, 15.647], [-4.899, 5.517, 15.678], [-7.561, 5.658, 15.814], [-4.96, 2.704, 15.836], [-10.235, 2.703, 15.913], [-15.595, 2.641, 15.902], [-12.928, 5.528, 15.951], [-3.555, 4.047, 17.571], [-3.57, 1.22, 17.672], [-0.894, 1.209, 17.73], [-0.901, 4.065, 17.59], [-8.908, 4.118, 17.68], [-8.916, 1.271, 17.697], [-6.244, 1.268, 17.682], [-6.25, 4.118, 17.628], [-14.278, 4.102, 17.67], [-14.259, 1.264, 17.708], [-11.582, 1.273, 17.704], [-11.584, 4.108, 17.675], [-7.586, 2.714, 19.597], [-4.898, 2.72, 19.554], [-4.897, 5.45, 19.559], [-2.247, 5.407, 19.57], [-12.92, 2.697, 19.588], [-10.248, 2.712, 19.602], [-10.243, 5.51, 19.607], [-7.576, 5.504, 19.598], [-2.243, 2.706, 19.57], [-15.627, 2.718, 19.567], [-15.604, 5.45, 19.577], [-12.921, 5.485, 19.598], [-6.237, 4.09, 21.513], [-6.243, 1.279, 21.464], [-3.584, 1.225, 21.43], [-3.577, 4.072, 21.534], [-11.587, 4.102, 21.54], [-11.582, 1.252, 21.49], [-8.911, 1.285, 21.501], [-8.922, 4.123, 21.541], [-0.891, 4.07, 21.544], [-0.888, 1.232, 21.414], [-14.258, 1.26, 21.446], [-14.269, 4.055, 21.509]]}, "structure_relaxed_in_r2scan": {"lattice_angstrom": [[0.0, 5.676, 0.0], [-16.053, 0.0, 0.0], [-6.34, 0.396, 39.327]], "species": ["V", "V", "V", "V", "V", "V", "Pd", "Pd", "Pd", "Pd", "Pd", "Pd", "Ge", "Ge", "Pd", "Ge", "Ge", "Pd", "Pd", "Pd", "Pd", "Pd", "Pd", "Pd", "Pd", "Ge", "Ge", "Ge", "Ge", "Pd", "Pd", "Pd", "Pd", "Ge", "Ge", "Ge", "Ge", "Ge", "Ge", "Ge", "Ge", "Ge", "Ge", "Ge", "Ge", "Ge", "Ge", "Ge", "Ge", "Ge", "Ge", "Ge", "Ge", "Ge", "Ge", "Ge", "Ge", "Ge", "Ge", "Ge", "Ge", "Ge", "Ge", "Ge", "Ge", "Ge", "Ge", "Ge", "Ge", "Ge", "Ge", "Ge", "Ge", "Ge", "Ge", "Ge", "Ge", "Ge", "Ge", "Ge", "Ge", "Ge", "Ge", "Ge", "Ge", "Ge", "Ge", "Ge", "Ge", "Ge", "Ge", "Ge", "Ge", "Ge", "Ge", "Ge", "Ge", "Ge", "Ge", "Ge", "Ge", "Ge", "Ge", "Ge", "Ge", "Ge", "Ge", "Ge", "Ge", "Ge", "Ge", "Ge", "Ge", "Ge", "Pd", "Ge", "Ge", "Ge", "Ge", "Ge", "Ge", "Ge", "Ge", "Ge", "Pd", "Pd", "Pd", "Ge", "Pd", "Ge", "Pd", "Pd", "Pd", "Pd", "Pd", "Ge", "Pd", "Pd", "Ge", "Ge", "Ge", "Ge", "Pd", "Pd", "Pd", "Pd", "V", "Pd", "Pd", "V", "V", "V", "V", "V", "Pd", "Pd", "Pd", "Pd", "Pd", "Pd", "Pd", "Pd", "Pd", "Pd", "Pd", "Pd", "V", "Pd", "V", "Pd", "V", "Pd", "V", "Pd", "V", "Pd", "V", "Pd", "Pd", "Pd", "Pd", "Pd", "Pd", "Pd", "Pd", "Pd", "Pd", "Pd", "Pd", "Pd"], "cartesian_positions_angstrom": [[-1.142, 5.172, -16.083], [-6.648, 5.033, -16.065], [-11.867, 5.206, -16.085], [-3.972, 2.331, -16.036], [-9.287, 2.231, -16.02], [-14.695, 2.188, -16.031], [-11.959, 2.177, -16.0], [-9.228, 5.208, -15.986], [-6.54, 2.21, -15.9], [-14.628, 5.158, -15.918], [-1.242, 2.317, -15.892], [-3.888, 5.185, -15.795], [-13.288, 3.655, -14.383], [-5.428, 0.632, -14.174], [-10.657, 3.704, -14.234], [-2.486, 0.947, -14.155], [-2.589, 3.741, -14.18], [-7.903, 3.722, -14.116], [-10.587, 0.846, -14.024], [0.011, 3.796, -13.998], [-13.308, 0.878, -14.026], [-5.131, 3.625, -13.894], [-7.886, 0.838, -13.954], [-16.053, 0.94, -13.862], [-4.115, 1.392, -12.248], [-9.281, 5.029, -12.42], [-6.708, 2.45, -12.323], [-11.752, 2.159, -12.256], [-14.733, 5.252, -12.258], [-1.89, 5.0, -12.111], [-12.16, 4.739, -12.142], [-14.231, 2.704, -12.069], [-9.338, 2.538, -11.959], [-0.653, 2.846, -11.733], [-3.841, 5.358, -10.423], [-5.994, 1.224, -10.2], [-8.194, 5.611, -10.128], [-1.97, 1.447, -10.102], [-0.046, 5.549, -10.064], [-12.12, 0.05, -9.913], [-14.14, 1.49, -9.929], [-10.128, 1.464, -9.871], [-5.998, 2.763, -8.15], [-4.001, 4.278, -8.12], [-7.992, 4.241, -8.065], [-2.015, 2.818, -8.034], [-0.029, 4.238, -7.997], [-12.063, 4.252, -7.988], [-14.075, 2.873, -7.951], [-10.028, 2.907, -7.946], [-14.047, 1.419, -6.02], [-10.033, 1.419, -6.02], [-6.02, 1.419, -6.02], [-2.007, 1.419, -6.02], [-12.04, 0.0, -6.02], [-8.027, 0.0, -6.02], [-4.013, 0.0, -6.02], [0.0, 0.0, -6.02], [-12.04, 4.257, -4.013], [-8.027, 4.257, -4.013], [-4.013, 4.257, -4.013], [0.0, 4.257, -4.013], [-10.033, 2.838, -4.013], [-6.02, 2.838, -4.013], [-2.007, 2.838, -4.013], [-14.047, 2.838, -4.013], [-10.033, 1.419, -2.007], [-6.02, 1.419, -2.007], [-2.007, 1.419, -2.007], [-14.047, 1.419, -2.007], [-8.027, 0.0, -2.007], [-4.013, 0.0, -2.007], [0.0, 0.0, -2.007], [-12.04, 0.0, -2.007], [-8.027, 4.257, 0.0], [-4.013, 4.257, 0.0], [0.0, 4.257, 0.0], [-12.04, 4.257, 0.0], [-6.02, 2.838, 0.0], [-2.007, 2.838, 0.0], [-14.047, 2.838, 0.0], [-10.033, 2.838, 0.0], [-6.02, 1.419, 2.007], [-2.007, 1.419, 2.007], [-14.047, 1.419, 2.007], [-10.033, 1.419, 2.007], [-4.013, 0.0, 2.007], [0.0, 0.0, 2.007], [-12.04, 0.0, 2.007], [-8.027, 0.0, 2.007], [-4.013, 4.257, 4.013], [0.0, 4.257, 4.013], [-12.04, 4.257, 4.013], [-8.027, 4.257, 4.013], [-2.007, 2.838, 4.013], [-14.047, 2.838, 4.013], [-10.033, 2.838, 4.013], [-6.02, 2.838, 4.013], [-2.007, 1.419, 6.02], [-14.047, 1.419, 6.02], [-10.033, 1.419, 6.02], [-6.02, 1.419, 6.02], [0.0, 0.0, 6.02], [-12.04, 0.0, 6.02], [-8.027, 0.0, 6.02], [-4.013, 0.0, 6.02], [0.11, 4.092, 7.931], [-10.152, 2.958, 7.946], [-8.097, 4.278, 8.001], [-6.101, 2.841, 8.059], [-13.88, 2.674, 8.109], [-4.013, 4.261, 8.144], [-12.139, 4.446, 8.145], [-1.98, 2.768, 8.143], [-13.052, 0.712, 9.613], [-15.46, 0.021, 9.758], [-6.294, 1.339, 10.05], [-10.023, 1.695, 10.042], [-3.956, 0.29, 10.05], [-8.402, 5.467, 10.133], [-1.199, 1.713, 10.375], [-11.576, 5.023, 11.085], [-14.223, 2.172, 11.259], [-0.639, 4.028, 11.4], [-9.461, 3.711, 11.629], [-14.111, 4.653, 11.716], [-11.734, 1.919, 11.809], [-7.319, 2.537, 11.982], [-2.32, 0.234, 12.081], [-4.917, 5.221, 12.246], [-11.766, 4.361, 13.532], [-14.1, 1.207, 13.582], [-9.117, 1.5, 13.619], [-6.351, 4.071, 13.8], [-6.226, 1.23, 13.757], [-0.642, 1.315, 13.71], [-0.77, 3.99, 13.84], [-3.567, 3.903, 13.847], [-3.679, 1.331, 13.935], [-8.926, 4.191, 14.04], [-14.286, 4.168, 14.12], [-11.58, 1.279, 14.138], [-12.907, 2.74, 15.634], [-15.612, 5.676, 15.633], [-10.227, 5.524, 15.625], [-7.616, 2.624, 15.666], [-2.223, 5.35, 15.744], [-2.153, 2.399, 15.622], [-4.87, 5.545, 15.675], [-7.524, 5.628, 15.812], [-4.96, 2.7, 15.84], [-10.233, 2.708, 15.896], [-15.6, 2.675, 15.852], [-12.924, 5.556, 15.932], [-3.541, 4.036, 17.536], [-3.556, 1.21, 17.659], [-0.881, 1.205, 17.705], [-0.893, 4.061, 17.566], [-8.903, 4.129, 17.625], [-8.914, 1.268, 17.64], [-6.244, 1.277, 17.653], [-6.237, 4.123, 17.597], [-14.271, 4.12, 17.631], [-14.251, 1.294, 17.651], [-11.578, 1.286, 17.675], [-11.575, 4.129, 17.627], [-7.579, 2.729, 19.558], [-4.889, 2.724, 19.526], [-4.905, 5.476, 19.531], [-2.236, 5.398, 19.54], [-12.911, 2.696, 19.558], [-10.235, 2.721, 19.565], [-10.247, 5.536, 19.575], [-7.584, 5.513, 19.557], [-2.233, 2.686, 19.526], [-15.608, 2.723, 19.536], [-15.582, 5.489, 19.545], [-12.927, 5.495, 19.561], [-6.242, 4.105, 21.465], [-6.233, 1.273, 21.419], [-3.574, 1.23, 21.408], [-3.571, 4.078, 21.494], [-11.586, 4.112, 21.497], [-11.568, 1.251, 21.453], [-8.91, 1.287, 21.484], [-8.924, 4.135, 21.498], [-0.873, 4.075, 21.492], [-0.887, 1.25, 21.391], [-14.249, 1.274, 21.425], [-14.255, 4.07, 21.488]]}}, {"contact_face": "(110)", "contact_strains_percent": [4.5, 3.6], "area_angstrom2": 45.6, "formula": "Ge49Pd37V10", "electron_barrier_eV": 0.56, "hole_barrier_eV": 0.09, "interface_energy_J_per_m2": -0.07, "rough_electron_barriers_at_the_semiconductors_upper_and_lower_faces_from_the_field_in_its_middle_eV": [0.68, 0.44], "depth_of_the_deepest_atom_whose_bonding_differs_from_the_bulks_angstrom": 6.0, "k_mesh": [6, 4, 1], "largest_force_eV_per_angstrom": 0.114, "relaxation_settled": true, "thickest_mixed_layer_angstrom": 5.7, "contact_atoms": 47, "contact_atoms_over_3.6_angstrom_from_the_semiconductors": 16, "structure_from_the_learned_potential": {"lattice_angstrom": [[0.0, 5.676, 0.0], [-8.027, 0.0, 0.0], [-1.533, -2.681, 38.485]], "species": ["Pd", "Pd", "Pd", "Pd", "Ge", "Ge", "V", "V", "Ge", "Ge", "Pd", "Pd", "Ge", "Pd", "Ge", "Pd", "Pd", "Pd", "Pd", "Ge", "Ge", "Pd", "Ge", "Ge", "Ge", "Ge", "Ge", "Ge", "Ge", "Ge", "Ge", "Ge", "Ge", "Ge", "Ge", "Ge", "Ge", "Ge", "Ge", "Ge", "Ge", "Ge", "Ge", "Ge", "Ge", "Ge", "Ge", "Ge", "Ge", "Ge", "Ge", "Ge", "Ge", "Ge", "Ge", "Ge", "Pd", "Pd", "Pd", "Pd", "Ge", "Ge", "Ge", "Ge", "Pd", "Ge", "Ge", "Ge", "Pd", "V", "Pd", "V", "Pd", "Pd", "Pd", "Pd", "V", "V", "Pd", "Pd", "Pd", "Pd", "Pd", "Pd", "V", "V", "Pd", "Pd", "Pd", "Pd", "Pd", "Pd", "V", "V", "Pd", "Pd"], "cartesian_positions_angstrom": [[-1.874, 4.906, -14.97], [-6.063, 4.91, -14.956], [-2.01, 2.15, -14.898], [-5.934, 2.156, -14.879], [-3.97, 0.837, -14.012], [0.04, 0.757, -13.974], [0.044, 3.425, -13.759], [-3.967, 3.807, -13.651], [-2.172, 2.69, -12.277], [-5.74, 2.707, -12.241], [-1.411, 5.139, -12.237], [-6.579, 5.146, -12.224], [-3.982, -0.292, -11.626], [0.047, 2.701, -11.092], [0.031, 0.295, -10.281], [-2.452, 1.219, -10.257], [-5.458, 1.208, -10.242], [-5.948, 4.174, -9.612], [-1.915, 4.193, -9.598], [-3.942, -0.409, -8.571], [0.068, 4.385, -8.135], [-7.643, 1.902, -8.33], [-5.144, 2.485, -8.106], [-2.616, 2.454, -8.129], [-6.02, 1.419, -6.02], [-2.007, 1.419, -6.02], [-4.013, 0.0, -6.02], [0.0, 0.0, -6.02], [-4.013, 4.257, -4.013], [0.0, 4.257, -4.013], [-2.007, 2.838, -4.013], [-6.02, 2.838, -4.013], [-2.007, 1.419, -2.007], [-6.02, 1.419, -2.007], [0.0, 0.0, -2.007], [-4.013, 0.0, -2.007], [0.0, 4.257, 0.0], [-4.013, 4.257, 0.0], [-6.02, 2.838, 0.0], [-2.007, 2.838, 0.0], [-6.02, 1.419, 2.007], [-2.007, 1.419, 2.007], [-4.013, 0.0, 2.007], [0.0, 0.0, 2.007], [-4.013, 4.257, 4.013], [0.0, 4.257, 4.013], [-2.007, 2.838, 4.013], [-6.02, 2.838, 4.013], [-2.007, 1.419, 6.02], [-6.02, 1.419, 6.02], [0.0, 0.0, 6.02], [-4.013, 0.0, 6.02], [-1.98, 2.794, 8.076], [-6.0, 2.743, 8.145], [-3.998, 4.275, 8.159], [-8.01, 4.267, 7.972], [-6.2, -0.618, 9.759], [-1.085, 0.686, 9.26], [-7.001, 2.251, 10.4], [-3.319, 4.813, 10.569], [-0.426, 4.654, 10.819], [-1.667, 2.424, 10.857], [-4.967, 0.984, 11.242], [-5.343, 3.698, 11.689], [-3.355, 2.337, 12.633], [-7.571, 2.136, 12.966], [-7.642, -0.554, 13.145], [-3.151, -0.402, 13.062], [-5.48, 0.738, 13.819], [-5.58, 3.633, 14.178], [-1.44, 3.622, 14.212], [-1.459, 0.974, 14.375], [-3.585, 2.214, 15.416], [-3.578, -0.622, 15.481], [-7.385, 2.202, 15.512], [-7.464, -0.6, 15.577], [-1.497, 3.59, 16.824], [-5.477, 0.798, 16.906], [-5.497, 3.648, 16.873], [-1.499, 0.802, 16.831], [-7.515, 2.214, 18.167], [-3.486, -0.617, 18.162], [-7.513, -0.615, 18.209], [-3.493, 2.214, 18.127], [-1.484, 0.766, 19.524], [-5.501, 3.645, 19.454], [-5.496, 0.804, 19.482], [-1.492, 3.641, 19.428], [-7.5, -0.632, 20.876], [-3.455, 2.203, 20.813], [-7.549, 2.203, 20.834], [-3.503, -0.634, 20.85], [-1.491, 3.657, 21.941], [-5.503, 0.846, 22.281], [-5.497, 3.543, 22.054], [-1.49, 0.761, 22.161]]}, "structure_relaxed_in_r2scan": {"lattice_angstrom": [[0.0, 5.676, 0.0], [-8.027, 0.0, 0.0], [-1.531, -2.685, 38.456]], "species": ["Pd", "Pd", "Pd", "Pd", "Ge", "Ge", "V", "V", "Ge", "Ge", "Pd", "Pd", "Ge", "Pd", "Ge", "Pd", "Pd", "Pd", "Pd", "Ge", "Ge", "Pd", "Ge", "Ge", "Ge", "Ge", "Ge", "Ge", "Ge", "Ge", "Ge", "Ge", "Ge", "Ge", "Ge", "Ge", "Ge", "Ge", "Ge", "Ge", "Ge", "Ge", "Ge", "Ge", "Ge", "Ge", "Ge", "Ge", "Ge", "Ge", "Ge", "Ge", "Ge", "Ge", "Ge", "Ge", "Pd", "Pd", "Pd", "Pd", "Ge", "Ge", "Ge", "Ge", "Pd", "Ge", "Ge", "Ge", "Pd", "V", "Pd", "V", "Pd", "Pd", "Pd", "Pd", "V", "V", "Pd", "Pd", "Pd", "Pd", "Pd", "Pd", "V", "V", "Pd", "Pd", "Pd", "Pd", "Pd", "Pd", "V", "V", "Pd", "Pd"], "cartesian_positions_angstrom": [[-1.882, 4.958, -14.983], [-6.065, 4.952, -14.967], [-2.04, 2.191, -14.889], [-5.914, 2.192, -14.874], [-3.98, 0.814, -14.085], [0.034, 0.783, -13.944], [0.034, 3.423, -13.812], [-3.97, 3.846, -13.625], [-2.281, 2.668, -12.231], [-5.656, 2.698, -12.209], [-1.405, 5.08, -12.245], [-6.589, 5.104, -12.238], [-3.982, -0.266, -11.654], [0.042, 2.623, -11.188], [0.032, 0.231, -10.3], [-2.435, 1.178, -10.227], [-5.463, 1.166, -10.216], [-5.981, 4.137, -9.651], [-1.883, 4.134, -9.63], [-3.93, -0.453, -8.563], [0.051, 4.367, -8.113], [-7.604, 1.908, -8.409], [-5.116, 2.498, -8.096], [-2.66, 2.45, -8.112], [-6.02, 1.419, -6.02], [-2.007, 1.419, -6.02], [-4.013, 0.0, -6.02], [0.0, 0.0, -6.02], [-4.013, 4.257, -4.013], [0.0, 4.257, -4.013], [-2.007, 2.838, -4.013], [-6.02, 2.838, -4.013], [-2.007, 1.419, -2.007], [-6.02, 1.419, -2.007], [0.0, 0.0, -2.007], [-4.013, 0.0, -2.007], [0.0, 4.257, 0.0], [-4.013, 4.257, 0.0], [-6.02, 2.838, 0.0], [-2.007, 2.838, 0.0], [-6.02, 1.419, 2.007], [-2.007, 1.419, 2.007], [-4.013, 0.0, 2.007], [0.0, 0.0, 2.007], [-4.013, 4.257, 4.013], [0.0, 4.257, 4.013], [-2.007, 2.838, 4.013], [-6.02, 2.838, 4.013], [-2.007, 1.419, 6.02], [-6.02, 1.419, 6.02], [0.0, 0.0, 6.02], [-4.013, 0.0, 6.02], [-1.973, 2.795, 8.052], [-5.994, 2.77, 8.144], [-3.962, 4.289, 8.172], [-8.022, 4.273, 7.979], [-6.134, -0.675, 9.739], [-1.2, 0.691, 9.26], [-6.994, 2.2, 10.382], [-3.34, 4.782, 10.604], [-0.413, 4.662, 10.779], [-1.692, 2.456, 10.858], [-5.002, 0.937, 11.279], [-5.384, 3.654, 11.725], [-3.36, 2.323, 12.625], [-7.646, 2.154, 12.979], [-7.653, -0.537, 13.116], [-3.175, -0.372, 13.061], [-5.499, 0.747, 13.829], [-5.626, 3.654, 14.226], [-1.454, 3.651, 14.191], [-1.464, 0.908, 14.426], [-3.566, 2.219, 15.408], [-3.584, -0.612, 15.476], [-7.399, 2.195, 15.501], [-7.467, -0.598, 15.569], [-1.505, 3.679, 16.843], [-5.477, 0.806, 16.945], [-5.499, 3.627, 16.864], [-1.502, 0.791, 16.868], [-7.506, 2.215, 18.151], [-3.505, -0.616, 18.149], [-7.504, -0.612, 18.194], [-3.503, 2.22, 18.111], [-1.488, 0.809, 19.504], [-5.508, 3.661, 19.408], [-5.495, 0.816, 19.488], [-1.495, 3.628, 19.405], [-7.517, -0.628, 20.849], [-3.429, 2.203, 20.794], [-7.576, 2.204, 20.813], [-3.484, -0.63, 20.828], [-1.489, 3.672, 21.921], [-5.504, 0.843, 22.244], [-5.499, 3.543, 21.957], [-1.493, 0.748, 22.134]]}}], "notes_on_the_results": {"notes": ["at hole barriers under 0.02 eV the Fermi level is inside r²SCAN's own valence band, whose holes may hold the barrier up", "in all of its cells the two crystals have mixed, so the interface isn't abrupt: the barrier there is that of the mixed layer found, and not of the contact's own crystal and face, and the interface energy includes the heat of that reaction, as far as this thin cell and short search let it go", "the search could add or remove atoms at the chemical potentials given, as if from a reservoir, and the interface energy includes what that gained; had the two crystals been their only source, with pure elements left over, the same cells would give 0.25 J/m², or less if those elements reacted in turn"]}, "run_times": ["structure search with the learned potential PET-MAD, 4 runs (96 to 198 atoms): 422 to 1,004 s each on 16 vCPUs (AMD EPYC).", "r²SCAN relaxation in our DFT code, 3 runs (185 to 198 atoms): 185 to 815 s each on 60 vCPUs (AMD EPYC).", "r²SCAN single point in our DFT code (198 atoms): 412 s on 60 vCPUs (AMD EPYC).", "r²SCAN single point in our DFT code, 2 runs (185 to 190 atoms): 232 to 246 s each on 60 vCPUs (AMD EPYC).", "r²SCAN relaxation in our DFT code (96 atoms): 280 s on 16 vCPUs (Intel Xeon).", "r²SCAN single point in our DFT code (96 atoms): 303 s on 16 vCPUs (Intel Xeon)."]}